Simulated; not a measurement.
{"formula": "Na5MnO4", "space_group": "Pmn2_1", "property": "surface energy and band edges", "of": {"face": "(1 0 0)", "terminations": ["NaMnO2, with Na at 1.38 Å beneath it as cut", "Na, with Na at 0.16 Å and O at 0.37 Å beneath it as cut"]}, "method": {"name": "r²SCAN+U (U = 1.7 eV on Mn) on a slab, with HSE06 for the band edges that are marked so", "program": "dft", "known_error": "Magnets with a gap are untested, and on ten faces of other crystals ionisation energies were on average 0.8 eV too low in r²SCAN and 0.4 eV off in HSE06, and up to 1.7 and 1.1 too low. No slab in those tests had a U."}, "notes": ["The slab was started in the crystal's magnetic order, and no other was tried at the face.", "The band edges are the crystal's own, and leave out the face's states in the gap, which either side may hold.", "The moments are sizes, for each element's outermost atoms, however deep those lie. Each is within a sphere whose radius is about 0.4 of its atom's shortest bond, so a change in that bond at the face changes the value by that alone.", "The cut breaks 17.4 Na–O (2.32 to 2.72 Å) and 2.9 Mn–O (1.90 Å) bonds per nm², for the two new faces together.", "The slab's two sides differ, so its energy and stress are their means, and any pair of numbers is in the order of the terminations.", "In the slab's middle, the orbitals that have a U started from the crystal's own filling. Near its faces they went on from a thinner slab's, which had started from that too. The free atoms were slightly shaken. The outer ions' other fillings weren't searched, and one may lie lower.", "The slab is bare and stoichiometric. A learned potential (PET-OMat) chose its cut and starting positions, from which r²SCAN+U relaxed it, with its middle held. A reconstruction may have been missed.", "The remaining notes are on the crystal's structure and ground state.", "In our tests on oxides, the gap in r²SCAN with a U missed measured ones by 0.5 eV on average, and was about as often too wide as too narrow.", "r²SCAN+U can choose the wrong magnetic order, or give one to a crystal that really has none."], "caution": "Some of these results are doubtful; see the notes after them.", "structure": {"cell": {"a": 7.74, "b": 5.981, "c": 5.775}, "sites": [["Na", "2a", 0, 0.1779, 0], ["Na", "4b", 0.1781, 0.5715, 0.3024], ["Na", "4b", 0.1988, 0.1063, 0.4922], ["Mn", "2a", 0, 0.6728, 0.7441], ["O", "2a", 0, 0.3744, 0.6226], ["O", "2a", 0, 0.7865, 0.0504], ["O", "4b", 0.2253, 0.7567, 0.6446]], "relaxed_in": "r²SCAN+U (U = 1.7 eV on Mn)", "starting_structure": "a calculated one from the Materials Project", "slab": {"atoms": 120, "thickness_A": 23.2, "surface_cell": {"a": 5.78, "b": 11.96, "gamma": 90.0}}}, "values": {"mean_surface_energy_J_per_m2": 0.78, "ionisation_energy_eV": [3.9, 3.33], "electron_affinity_eV": [2.03, 1.46], "ionisation_energy_hse06_eV": [4.51, 3.97], "electron_affinity_hse06_eV": [1.46, 0.93], "empty_surface_states_below_conduction_bottom_eV": 0.35, "mean_tensile_surface_stress_averaged_over_directions_N_per_m": 0.0, "outer_atoms_move_out_from_slab_middle_A": [{"Na": 0.05, "Mn": -0.29, "O": -0.19}, {"Na": -0.04}], "moment_within_spheres_of_topmost_atoms_μB": [{"Mn": 3.01}, {"Mn": 3.18}], "their_moment_within_spheres_in_the_crystal_μB": [{"Mn": 3.18}, {"Mn": 3.18}]}, "ground_state": {"method": "r²SCAN+U", "program": "dft", "energy_above_hull_meV_per_atom": 21, "magnetic_order": "antiferromagnetic"}, "notes_on_the_results": {"notes": ["In HSE06 the crystal and the slab may have their open shells in different states, so its band edges are less sure."]}, "run_times": {"this_property": ["The learned potential PET-OMat, first guess at the structure, which DFT may not use (40 atoms): 9 s on 4 vCPUs (AMD EPYC).", "The learned potential PET-OMat, screening and relaxations of candidate slabs, 5 runs: from 9 s (at most 96 atoms) to 12 min (at most 200 atoms, 9 faces) on 16 vCPUs, summing to 22 min.", "r²SCAN+U relaxation in a fixed cell, 9 runs (spin-polarised): from 51 s (40 atoms, 9 k-points, cell with vacuum, 5 steps) to 3.7 min (120 atoms, 6 k-points, cell with vacuum, 6 steps) on 16 vCPUs (AMD EPYC), summing to 19 min.", "r²SCAN+U relaxation in a fixed cell (200 atoms, 8 k-points, spin-polarised, cell with vacuum, 8 steps): 15 min on 32 vCPUs (AMD EPYC).", "r²SCAN+U single point, 14 runs (spin-polarised): from 15 s (40 atoms, 6 k-points, cell with vacuum) to 10 min (200 atoms, 10 k-points, cell with vacuum) on 16 vCPUs (AMD EPYC), summing to 27 min.", "r²SCAN+U single point with band energies, 4 runs (spin-polarised): from 18 s (40 atoms, 18 k-points, bands at 1 k-point) to 20 min (200 atoms, 10 k-points, bands at 14 k-points, cell with vacuum) on 16 vCPUs (AMD EPYC), summing to 32 min.", "HSE06 single point with band energies (40 atoms, 18 k-points, bands at 2 k-points, spin-polarised): 59 s on 32 vCPUs (AMD EPYC).", "HSE06 single point (40 atoms, 6 k-points, spin-polarised, cell with vacuum): 23 min on 16 vCPUs (AMD EPYC).", "HSE06 single point, 2 runs (spin-polarised, cell with vacuum): 81 min (80 atoms, 6 k-points) and 3.8 h (120 atoms, 3 k-points) on 32 vCPUs.", "Together these used 205 vCPU-hours.", "These runs were for 3 cuts of its faces together."]}}